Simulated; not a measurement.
{"formula": "C7H10CuO10", "space_group": "P-1", "property": "relaxed structure and formation energy", "method": {"name": "r²SCAN+rVV10", "program": "dft", "known_error": "On molecular and organic crystals with hydrogen in our tests, none with a Hubbard U, it put 14 formation energies 0.1 eV per atom below their measured enthalpies, and made volumes 5% too small, on average. Its competing phases and elements may have used any of our builds. Put on one zero, their energies agreed within 0.13 meV per atom in nine of ten, but about one magnetic run in fifty ended in another state."}, "notes": ["The hull is built from a list of measured and predicted phases of these elements, in the same method. Most of those were relaxed by a learned potential and then loosely by DFT, which in a few left the potential's cell as it was.", "In our tests the cohesive energies of 22 transition metals missed by 0.4 eV per atom on average, and a compound carries its elements' errors in proportion.", "The formation energy leaves out zero-point energy, which matters with so much hydrogen.", "An organic compound can lie far above the hull and still keep, since its bonds change only over high barriers.", "The groups are judged by their atoms' distances, and leave out bonds to metals.", "A label such as Cu1 counts that element's sites, in the structure's order.", "The formation energy is relative to fcc Cu, H₂ molecules, graphite and O₂ molecules.", "Our list of phases has no other structure of this formula, so none was compared.", "r²SCAN binds monovalent Cu in oxides too weakly against divalent Cu and the metal, by about 0.1 eV for each Cu atom in our test against measurement. So it makes Cu₂O unstable against CuO and Cu, though the real one is stable.", "Without a U, the gap in r²SCAN+rVV10 of a compound with moments on an open d shell can be several times too narrow.", "r²SCAN+rVV10 can choose the wrong magnetic order, or give one to a crystal that really has none."], "caution": "Some of these results are doubtful; see the notes after them.", "values": {"formation_energy_eV_per_atom": -0.806, "energy_above_hull_meV_per_atom": 136, "cohesive_energy_eV_per_atom": 4.73, "band_gap_eV": 1.7, "gap_is_direct": false, "least_direct_gap_eV": 1.71, "density_g_per_cm3": 2.19, "volume_Å3_per_atom": 8.62, "magnetic_order": "ferromagnetic", "kind_of_order_is_decided_in_this_method": false, "net_moment_μB_per_formula_unit": 1.0, "covalent_groups_of_non_metals_per_formula_unit": {"H2O": 4, "C7H2O6": 1}, "dimensions_of_bonding": 1, "is_polar": false, "nearest_neighbours_Å": {"H–O": 0.97, "H–C": 1.08, "C–O": 1.23, "Cu–O": 1.89}, "neighbours": {"Cu1 and Cu2": "6 O (4 at 1.89 to 1.97 and 2 at 2.47 to 2.53 Å)", "H1 and H8": "1 O at 0.97 to 0.98 Å, facing 1 O at 1.85 to 1.97 Å (O–H···O 152 to 165°)", "H2, H4, H5, H7, H9 and H10": "1 O at 0.99 to 1.00 Å, facing 1 O at 1.59 to 1.72 Å (O–H···O 168 to 174°)", "H3 and H6": "1 C at 1.08 Å", "C1 and C2": "2 O at 1.23 to 1.28 Å (126 to 128° apart) and 1 C at 1.50 to 1.51 Å", "C3 and C5": "1 H at 1.08 Å and 2 C at 1.35 to 1.43 Å (C–C–C 120°)", "C4, C6 and C7": "1 O at 1.26 to 1.34 Å and 2 C at 1.35 to 1.51 Å", "O1, O2 and O9": "1 C at 1.23 to 1.26 Å", "O3": "2 H at 0.97 and 0.98 Å (107° apart) and 1 Cu at 2.47 Å", "O4": "1 C at 1.27 Å and 1 Cu at 2.53 Å (C–O–Cu 106°)", "O5, O7 and O8": "2 H at 0.99 to 1.00 Å (104 to 107° apart) and 1 Cu at 1.89 to 1.97 Å", "O6": "1 C at 1.28 Å and 1 Cu at 1.97 Å (C–O–Cu 122°)", "O10": "2 C at 1.34 Å (119° apart)"}, "lowest_mixture_of_other_formulas": [{"formula": "H2O", "space_group": "R-3", "share_of_atoms": 0.536, "formation_energy_eV_per_atom": -1.067, "structure_is_from": "the Materials Project"}, {"formula": "CO2", "space_group": "Pa-3", "share_of_atoms": 0.268, "formation_energy_eV_per_atom": -1.384, "structure_is_from": "the Materials Project"}, {"formula": "C", "share_of_atoms": 0.161}, {"formula": "Cu", "share_of_atoms": 0.036}], "energy_above_that_mixture_meV_per_atom": 136}, "structure": {"cell": {"a": 4.849, "b": 9.823, "c": 10.321, "alpha": 94.31, "beta": 96.29, "gamma": 97.49}, "sites": [["Cu", "1a", 0, 0, 0], ["Cu", "1f", 0.5, 0, 0.5], ["H", "2i", 0.049, 0.2103, 0.1901], ["H", "2i", 0.0943, 0.0552, 0.6247], ["H", "2i", 0.1574, 0.4524, 0.3759], ["H", "2i", 0.2039, 0.928, 0.691], ["H", "2i", 0.2443, 0.9231, 0.2051], ["H", "2i", 0.2345, 0.5439, 0.9066], ["H", "2i", 0.2327, 0.22, 0.4885], ["H", "2i", 0.2774, 0.7941, 0.8312], ["H", "2i", 0.4091, 0.2127, 0.3673], ["H", "2i", 0.4584, 0.9268, 0.1033], ["C", "2i", 0.1245, 0.7292, 0.3717], ["C", "2i", 0.1935, 0.2684, 0.9263], ["C", "2i", 0.2942, 0.5021, 0.3117], ["C", "2i", 0.3045, 0.6396, 0.3041], ["C", "2i", 0.3684, 0.4953, 0.8452], ["C", "2i", 0.3712, 0.3577, 0.8452], ["C", "2i", 0.4563, 0.4252, 0.2328], ["O", "2i", 0.0241, 0.3227, 0.5492], ["O", "2i", 0.01, 0.3208, 0.9766], ["O", "2i", 0.1275, 0.8514, 0.8185], ["O", "2i", 0.1343, 0.851, 0.3376], ["O", "2i", 0.2215, 0.9843, 0.6154], ["O", "2i", 0.2518, 0.1452, 0.9334], ["O", "2i", 0.3075, 0.9752, 0.133], ["O", "2i", 0.3865, 0.1763, 0.4525], ["O", "2i", 0.443, 0.2955, 0.2291], ["O", "2i", 0.4691, 0.7098, 0.228]], "relaxed_in": "r²SCAN+rVV10", "before_relaxation": {"source": "a measured one from the Crystallography Open Database", "space_group": "P-1", "cell": {"a": 4.966, "b": 9.909, "c": 10.491, "alpha": 94.1, "beta": 94.91, "gamma": 97.22}, "sites": [["Cu", "1a", 0, 0, 0], ["Cu", "1f", 0.5, 0, 0.5], ["H", "2i", 0.006, 0.204, 0.174], ["H", "2i", 0.112, 0.039, 0.627], ["H", "2i", 0.1843, 0.464, 0.3704], ["H", "2i", 0.211, 0.939, 0.683], ["H", "2i", 0.252, 0.938, 0.1957], ["H", "2i", 0.2533, 0.5354, 0.8958], ["H", "2i", 0.258, 0.212, 0.483], ["H", "2i", 0.272, 0.809, 0.836], ["H", "2i", 0.412, 0.206, 0.3815], ["H", "2i", 0.431, 0.936, 0.106], ["C", "2i", 0.1243, 0.7333, 0.3704], ["C", "2i", 0.2053, 0.2677, 0.9308], ["C", "2i", 0.2964, 0.5081, 0.3126], ["C", "2i", 0.3011, 0.6428, 0.302], ["C", "2i", 0.3703, 0.4913, 0.8444], ["C", "2i", 0.3776, 0.3561, 0.8477], ["C", "2i", 0.4609, 0.4305, 0.2366], ["O", "2i", 0.0282, 0.3209, 0.5548], ["O", "2i", 0.0341, 0.3227, 0.9854], ["O", "2i", 0.1369, 0.8511, 0.8266], ["O", "2i", 0.1444, 0.8561, 0.3423], ["O", "2i", 0.2375, 0.9898, 0.6232], ["O", "2i", 0.2519, 0.1442, 0.9337], ["O", "2i", 0.2976, 0.9723, 0.1285], ["O", "2i", 0.3745, 0.1701, 0.4492], ["O", "2i", 0.4548, 0.3033, 0.2373], ["O", "2i", 0.4618, 0.7131, 0.2242]]}}, "measured": ["Measured at 150 K: a = 4.966 Å, b = 9.909 Å, c = 10.491 Å, α = 94.10°, β = 94.91° and γ = 97.22° (Fainerman-Melnikova et al., CrystEngComm, 2010; COD 7212886). The relaxed volume is 5.1% smaller. In the measured cell, the relaxed fractional coordinates put every atom but H within 0.15 Å of its measured place, and every H within 0.26 Å. A measured place of H is often rough, above all where it was found with X-rays, which hardly see H and put it too near the atom that it is bonded to."], "notes_on_the_results": {"notes": ["DFT reaches this structure both by itself and after a learned potential has taken the relaxation's first steps. No distortion of lower symmetry was looked for, except any that an order of spins or orbitals brings, so the crystal may be unstable against one.", "Another state ties with parallel spins, which are shown by convention.", "The lowest orders that were compared lie within 1 meV per magnetic atom of each other, so in this method the crystal would order only below about 10 K, if at all, unless other pairs of spins couple more strongly.", "Its volume ends 5% smaller than in the measured structure from which it began. The calculation leaves out thermal and zero-point expansion.", "The strongest bonds, judged by their lengths, form chains, and the shortest contact between those is H–O at 1.59 Å. Between atoms other than H it is O–O at 2.57 Å.", "The magnetic order is undecided, since the lowest states are too close to rank with confidence.", "The band gap is indirect, from the zone-boundary point k = (0.5, 0, 0) to the zone-boundary point k = (0, 0, 0.5). Both edges of the gap belong to the minority spin. The least direct gap within one spin lies at the zone-boundary point k = (0.5, 0, −0.5). Here k is in the reciprocal axes of the conventional cell."]}, "run_times": {"relaxation_and_ground_state": ["The learned potential PET-MAD, first guess at the structure, which DFT may not use (56 atoms): 36 s on 4 vCPUs (AMD EPYC).", "r²SCAN+rVV10 single point, 18 runs: from 11 s (56 atoms, 20 k-points, spin-polarised) to 34 s (112 atoms, 8 k-points, spin-polarised, light settings) on 16 vCPUs, summing to 5.9 min.", "r²SCAN+rVV10 relaxation, 7 runs (spin-polarised): from 38 s to 1.9 min (both of those: 56 atoms, 96 k-points, 2 steps) on 16 vCPUs, summing to 9.4 min.", "r²SCAN+rVV10 single point with band energies, 2 runs (56 atoms, 96 k-points, spin-polarised): 85 s (bands at 89 k-points) and 95 s (bands at 58 k-points) on 16 vCPUs (Intel Xeon).", "Together these used 4.9 vCPU-hours."]}}